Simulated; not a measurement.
{"series": "Loss of L from GeCl2L as a neutral molecule, in the gas", "what_changes": "the ligand L", "about": "These values are gathered from the members' own records, and the series may have further members that aren't given here. A pair of members is compared in the methods that have both. The methods disagree on it if two put it in opposite orders, each by more than any stated margin, and it's otherwise too close to tell if one is within that margin. Signs are counted likewise. A percentage is null where the mean size is within the margin. Agreement between methods doesn't show that they're right.", "quantities": [{"quantity": "the reaction's enthalpy at 298 K, in kJ/mol", "methods_and_checks": ["Single points, in Gaussian bases, on PBE0-D3(BJ) structures, with shared vibrational and spin–orbit terms. CCSD(T) is in a triple-zeta basis, with MP2's correction to quadruple zeta. A member may never have been made. The check that follows covers only the members that are marked as within it. On 25 measured binding enthalpies of neutral ligands (mostly CO on transition metals, and amines and ethers on group 13), ωB97M-V is off by a mean of 13 kJ/mol (12%), and misses the marks that were set beforehand."], "members": [{"member": "GeCl2(C2H4) (L = C2H4, ethylene)", "note": "In the lowest form found, C2H4 is only loosely held, over 1.3 times the sum of the covalent radii from the centre.", "ωB97M-V": 23.4, "PBE0-D3(BJ)": 30.2, "r²SCAN-D4": 27.8, "ωB97M(2)": 22.3, "CCSD(T)": 20.1}, {"member": "GeCl2(CO) (L = CO, carbonyl)", "note": "In the lowest form found, CO is only loosely held, over 1.3 times the sum of the covalent radii from the centre.", "ωB97M-V": 9.9, "PBE0-D3(BJ)": 15.0, "r²SCAN-D4": 12.6, "ωB97M(2)": 9.3, "CCSD(T)": 6.7}, {"member": "GeCl2(PH3) (L = PH3, phosphine)", "ωB97M-V": 35.1, "PBE0-D3(BJ)": 48.4, "r²SCAN-D4": 45.2, "ωB97M(2)": 36.1, "CCSD(T)": 33.9}, {"member": "GeCl2(PMe3) (L = PMe3, trimethylphosphine)", "ωB97M-V": 102.5, "PBE0-D3(BJ)": 119.7, "r²SCAN-D4": 116.3, "ωB97M(2)": 104.7, "CCSD(T)": 102.6}, {"member": "GeCl2(NH3) (L = NH3, ammine)", "ωB97M-V": 83.8, "PBE0-D3(BJ)": 87.9, "r²SCAN-D4": 88.7, "ωB97M(2)": 83.9, "CCSD(T)": 80.4}, {"member": "GeCl2(NH2Me) (L = NH2Me, methylamine)", "ωB97M-V": 102.4, "PBE0-D3(BJ)": 106.2, "r²SCAN-D4": 107.7, "ωB97M(2)": 104.3, "CCSD(T)": 102.0}, {"member": "GeCl2(NHMe2) (L = NHMe2, dimethylamine)", "ωB97M-V": 111.2, "PBE0-D3(BJ)": 113.7, "r²SCAN-D4": 115.2, "ωB97M(2)": 114.7, "CCSD(T)": 113.7}, {"member": "GeCl2(NMe3) (L = NMe3, trimethylamine)", "ωB97M-V": 110.5, "PBE0-D3(BJ)": 111.4, "r²SCAN-D4": 112.7, "ωB97M(2)": 115.1, "CCSD(T)": 115.3}, {"member": "GeCl2(py) (L = py, pyridine)", "ωB97M-V": 94.1, "PBE0-D3(BJ)": 97.8, "r²SCAN-D4": 99.0, "ωB97M(2)": 97.8, "CCSD(T)": 95.0}, {"member": "GeCl2(NCMe) (L = NCMe, acetonitrile)", "ωB97M-V": 42.8, "PBE0-D3(BJ)": 45.2, "r²SCAN-D4": 45.2, "ωB97M(2)": 42.6, "CCSD(T)": 39.1}, {"member": "GeCl2(OH2) (L = OH2, aqua)", "ωB97M-V": 54.6, "PBE0-D3(BJ)": 54.7, "r²SCAN-D4": 57.5, "ωB97M(2)": 51.8, "CCSD(T)": 47.6}, {"member": "GeCl2(OMe2) (L = OMe2, dimethyl ether)", "ωB97M-V": 65.0, "PBE0-D3(BJ)": 61.7, "r²SCAN-D4": 64.6, "ωB97M(2)": 66.0, "CCSD(T)": 64.3}, {"member": "GeCl2(thf) (L = thf, tetrahydrofuran)", "ωB97M-V": 78.1, "PBE0-D3(BJ)": 74.2, "r²SCAN-D4": 77.7, "ωB97M(2)": 79.4, "CCSD(T)": 77.0}, {"member": "GeCl2(SMe2) (L = SMe2, dimethyl sulfide)", "ωB97M-V": 75.3, "PBE0-D3(BJ)": 85.9, "r²SCAN-D4": 85.5, "ωB97M(2)": 76.1, "CCSD(T)": 74.4}], "agreement": {"margin": 4.0, "all methods": {"on_each_member's_sign": {"agree": 14, "disagree": 0}, "on_each_pair's_order": {"agree": 83, "disagree": 2, "too_close_to_tell": 6}}, "PBE0-D3(BJ) against ωB97M-V": {"on_each_member's_sign": {"agree": 14, "disagree": 0}, "on_each_pair's_order": {"agree": 84, "disagree": 2, "too_close_to_tell": 5}, "mean_difference": 4.52, "mean_absolute_difference_as_percent_of_the_mean_size": 7.9, "mean_absolute_difference_in_changes_between_members_as_percent_of_their_mean_size": 17.2}, "r²SCAN-D4 against ωB97M-V": {"on_each_member's_sign": {"agree": 14, "disagree": 0}, "on_each_pair's_order": {"agree": 84, "disagree": 0, "too_close_to_tell": 7}, "mean_difference": 4.79, "mean_absolute_difference_as_percent_of_the_mean_size": 6.9, "mean_absolute_difference_in_changes_between_members_as_percent_of_their_mean_size": 11.5}, "ωB97M(2) against ωB97M-V": {"on_each_member's_sign": {"agree": 14, "disagree": 0}, "on_each_pair's_order": {"agree": 88, "disagree": 0, "too_close_to_tell": 3}, "mean_difference": 1.1, "mean_absolute_difference_as_percent_of_the_mean_size": 2.5, "mean_absolute_difference_in_changes_between_members_as_percent_of_their_mean_size": 6.0}, "CCSD(T) against ωB97M-V": {"on_each_member's_sign": {"agree": 14, "disagree": 0}, "on_each_pair's_order": {"agree": 87, "disagree": 0, "too_close_to_tell": 4}, "mean_difference": -1.19, "mean_absolute_difference_as_percent_of_the_mean_size": 3.4, "mean_absolute_difference_in_changes_between_members_as_percent_of_their_mean_size": 8.4}}}, {"quantity": "the length of the bond that breaks, in Å", "methods_and_checks": ["Relaxed in PBE0-D3(BJ), in the DFT code. On 33 measured gas-phase bond lengths, PBE0-D3(BJ) is off by a mean of 0.009 Å (0.5%), and passes the marks that were set beforehand."], "members": [{"member": "GeCl2(PH3) (L = PH3, phosphine)", "PBE0-D3(BJ)": 2.592}, {"member": "GeCl2(PMe3) (L = PMe3, trimethylphosphine)", "PBE0-D3(BJ)": 2.477}, {"member": "GeCl2(NH3) (L = NH3, ammine)", "PBE0-D3(BJ)": 2.181}, {"member": "GeCl2(NH2Me) (L = NH2Me, methylamine)", "PBE0-D3(BJ)": 2.154}, {"member": "GeCl2(NHMe2) (L = NHMe2, dimethylamine)", "PBE0-D3(BJ)": 2.164}, {"member": "GeCl2(NMe3) (L = NMe3, trimethylamine)", "PBE0-D3(BJ)": 2.204}, {"member": "GeCl2(py) (L = py, pyridine)", "PBE0-D3(BJ)": 2.157}, {"member": "GeCl2(NCMe) (L = NCMe, acetonitrile)", "PBE0-D3(BJ)": 2.286}, {"member": "GeCl2(OH2) (L = OH2, aqua)", "PBE0-D3(BJ)": 2.232}, {"member": "GeCl2(OMe2) (L = OMe2, dimethyl ether)", "PBE0-D3(BJ)": 2.21}, {"member": "GeCl2(thf) (L = thf, tetrahydrofuran)", "PBE0-D3(BJ)": 2.157}, {"member": "GeCl2(SMe2) (L = SMe2, dimethyl sulfide)", "PBE0-D3(BJ)": 2.576}]}]}